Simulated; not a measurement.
{"formula": "Cs2YPaS4", "space_group": "P2/m", "property": "band gap", "method": {"name": "HSE06, without phonons or spin–orbit coupling", "program": "dft", "known_error": "In our tests HSE06 left no gap in two magnets that are measured to have one of about 1 eV or more."}, "notes": ["The calculation keeps the crystal's symmetry, so it could miss a gap that needs orbitals or charges to order, or atoms to pair.", "The remaining notes are on the crystal's structure and ground state.", "Few compounds of Pa have been made, so a missing competing phase is likelier than usual.", "A partly filled 5f shell has several states in r²SCAN, and a calculation can end in one that is up to 0.1 eV per atom above the lowest, with another gap and another ranking of the magnetic orders.", "r²SCAN puts the filled 5f levels of protactinium too high and the empty ones too low, which can close a gap.", "r²SCAN+rVV10 can give a metal moments that are too large, or that the real one lacks, and can choose the wrong order."], "caution": "The crystal's structure or ground state is in some doubt; see the notes after the results.", "values": {"band_gap_eV": 0.0}, "structure": {"cell": {"a": 7.083, "b": 4.056, "c": 8.394, "beta": 106.15}, "sites": [["Cs", "1a", 0, 0, 0], ["Cs", "1e", 0.5, 0.5, 0], ["Y", "1f", 0, 0.5, 0.5], ["Pa", "1g", 0.5, 0, 0.5], ["S", "2m", 0.2265, 0, 0.6845], ["S", "2n", 0.2683, 0.5, 0.3134]], "relaxed_in": "r²SCAN+rVV10", "starting_structure": "a calculated one from the Alexandria database"}, "ground_state": {"method": "r²SCAN+rVV10", "program": "dft", "energy_above_hull_meV_per_atom": 30, "band_gap_eV": 0.0, "band_gap_with_spin_orbit_eV": 0.0, "magnetic_order": "antiferromagnetic"}, "notes_on_the_results": {"notes": ["The remaining notes are on the crystal's structure and ground state.", "The ground state's moments on protactinium are the spins alone, without the orbital moments that spin–orbit coupling brings. The real moments on protactinium, and their order, may be quite different, or they may vanish."]}, "run_times": {"this_property": ["HSE06 single point with band energies, 2 runs (16 atoms, 40 k-points, bands at 8 k-points, spin-polarised): 14 to 20 min each on 32 vCPUs (Intel Xeon).", "PBEsol+U single point, 3 runs (16 atoms, 6 k-points, spin-polarised): 30 s to 2.6 min each on 4 vCPUs (Intel Xeon), summing to 3.6 min.", "PBEsol+U search for the lowest filling of the orbitals (16 atoms, 6 k-points, spin-polarised, light settings): 31 s on 4 vCPUs (Intel Xeon).", "Together these used 18 vCPU-hours."]}}